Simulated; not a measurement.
{"formula": "MnGe2Se4", "space_group": "R-3m", "property": "magnetic moments under pressure", "method": {"name": "r²SCAN+rVV10, from cells of slightly less and more volume with the shape and atoms relaxed, at 0 K", "program": "dft", "known_error": "In our tests of r²SCAN on three strongly magnetic metals, the net moment's fall with pressure was within 12% of the measured one in two of them, but three times too small in YFe₂, and in 29 crystals whose d ln m/d ln V was 1 or more, another meta-GGA found no magnetic order in half, and typically differed by a factor of two in the rest."}, "notes": ["Its molecules, chains or layers are only weakly bound to one another, so the modulus, and any slope per GPa, is rough.", "The remaining notes are on the crystal's structure and ground state.", "Without a U, r²SCAN+rVV10 can turn an insulating sulfide or selenide with moments into a metal, as r²SCAN did GaV₄S₈ in our tests, though most such metals had no gap in HSE06 either.", "r²SCAN+rVV10 can give a metal moments that are too large, or that the real one lacks, and can choose the wrong order."], "caution": "The crystal's structure or ground state is in some doubt; see the notes after the results.", "values": {"log_moment_slope_with_log_volume": 0.17, "hydrostatic_bulk_modulus_GPa": 39.3}, "structure": {"cell": {"a": 3.712, "c": 38.363}, "sites": [["Mn", "3a", 0, 0, 0], ["Ge", "6c", 0, 0, 0.2432], ["Se", "6c", 0, 0, 0.1261], ["Se", "6c", 0, 0, 0.3706]], "relaxed_in": "r²SCAN+rVV10", "starting_structure": "a calculated one from the Alexandria database"}, "ground_state": {"method": "r²SCAN+rVV10", "program": "dft", "energy_above_hull_meV_per_atom": 32, "magnetic_order": "antiferromagnetic"}, "notes_on_the_results": {"notes": ["With 2% less and more volume (steps of 0.02 in ln V), and the shape and atoms relaxed, in the same magnetic order, the pressure changes by +0.86 and −0.71 GPa, which is a bulk modulus of 39.3 GPa. Each 1% of volume changes a by 0.20% and c by 0.61%.", "The integral of the spin density's size, which is 0.66 μB per atom, changes by −0.34% when squeezed and by +0.33% when stretched, so d ln m/d ln V is 0.17.", "The remaining notes are on the crystal's structure and ground state.", "A non-collinear magnetic order, of which none was calculated, is likely to be lower.", "In its magnetic order, a distortion strains the crystal by up to 0.5% and shifts atoms by up to 0.03 Å, which is averaged out in the structure that is given."]}, "run_times": {"this_property": ["r²SCAN+rVV10 relaxation in a fixed cell, 9 runs (28 atoms, 150 k-points, spin-polarised): from 62 s (1 step) to 3.4 min (5 steps) on 16 vCPUs (AMD EPYC), summing to 19 min."]}}